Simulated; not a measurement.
{"formula": "PuGe3", "space_group": "Pm-3m", "property": "optical response and colour of a metal", "method": {"name": "r²SCAN", "program": "dft", "known_error": "In our tests on 21 metals, its reflectance near 633 nm missed the measured one by 4 percentage points in the median, but by 19 to 28 in copper, TiN and AuAl₂, and in an earlier test by 38 in VN."}, "notes": ["The spectrum is that of independent particles, without local fields or spin–orbit coupling. The free electrons' damping isn't calculated, but taken as 0.1 eV. The transitions between bands are smeared by 0.1 eV, and their lifetimes, which would smooth peaks and dips, are left out.", "A reflectance is a flat surface's at normal incidence, and the colour is that of its mirror reflection in daylight. They and ε are means over polarisations. The film is free-standing and has that mean ε, and the sunlight is AM1.5G. The sphere is far smaller than the wavelength, and a value for a range is a mean over photon energy.", "The lowest plasmon is taken as the first energy at which ε₁ rises through zero with an ε₂ under 2, or under 5 if that zero is sharp. The strongest peak of energy loss can lie far higher. Over 8 eV ε₁ often grazes zero, so the plasmon can be many eV wide, and another zero could have counted. Its energy hasn't been tested against measurement.", "The remaining notes are on the crystal's structure and ground state.", "A partly filled 5f shell has several states in r²SCAN, and a calculation can end in one that is up to 0.1 eV per atom above the lowest, with another gap and another ranking of the magnetic orders. In our tests, r²SCAN's volumes for metals with moments on plutonium ran from 6% too small to 10% too large.", "The ground state's moments on plutonium are the spins alone, without the orbital moments that spin–orbit coupling brings. The real moments on plutonium, and their order, may be quite different, and in many such metals they vanish.", "DFT can miss strong correlation in the 5f bands of plutonium, so the real states at the Fermi level may be quite different.", "r²SCAN can give a metal moments that are too large, or that the real one lacks, and can choose the wrong order."], "caution": "Some of these results are doubtful; see the notes after them.", "structure": {"cell": {"a": 4.257}, "sites": [["Pu", "1a", 0, 0, 0], ["Ge", "3c", 0, 0.5, 0.5]], "relaxed_in": "r²SCAN", "starting_structure": "a calculated one from the Materials Project"}, "values": {"unscreened_plasma_energy_of_free_electrons_eV": 4.12, "lowest_plasmon_eV": 17.03, "interband_onset_eV": null, "reflectance_percent": {"450 nm": 64, "550 nm": 69, "633 nm": 70, "650 nm": 69}, "permittivity_at_633_nm": {"ε1": -12, "ε2": 40}, "interband_ε2": {"0.5 eV": 68, "0.75 eV": 57, "1 eV": 68, "1.25 eV": 60, "1.5 eV": 52, "2 eV": 39, "3 eV": 17, "5 eV": 8.4}, "plasmonic_quality_−ε1/ε2_at_633_nm": 0.3, "colour_CIELAB": {"L*": 86, "a*": -1, "b*": 4, "C*": 4}, "sunlight_absorbed_by_an_opaque_piece_percent": 32, "daylight_through_a_10_nm_film_percent": 12, "width_of_hyperbolic_range_eV": null, "absorption_of_a_small_sphere_in_water_um2_per_um3": {"400 to 700 nm": 10, "700 to 1350 nm": 2.5}, "mean_interband_ε2_from_800_to_2500_nm": 60}, "ground_state": {"method": "r²SCAN", "program": "dft", "energy_above_hull_meV_per_atom": 16, "magnetic_order": "antiferromagnetic"}, "notes_on_the_results": {"notes": ["The free electrons' plasma energy is 4.12 eV (4.2 along a, 4.1 along c and 4.1 along b). The mean ε₁ first rises through zero at 0.63 eV, but with an ε₂ of 69 that is too damped to count as a plasmon. The lowest zero that is sharp, or has little loss, is the plasmon at 17.03 eV.", "Up to 8 eV, the mean ε₂ of the transitions between bands has a local peak of 70 at 1.1 eV. It is already over 1 at 0.3 eV, the lowest energy that is looked at, so no onset is given. A clear window, in which it stays under 1 just above the plasmon, is looked for only where the plasmon lies under 5 eV.", "The absorption of a small sphere of it in water has no strong, clear peak between 0.5 and 5 eV, but rises to 60 μm² per μm³ by 5 eV. The sphere's plasmon needs ε₁ near −3.5 and a small ε₂.", "From 1.11 eV to 1.56 eV, ε₁ is negative for one polarisation and positive for another. But to count as hyperbolic it has to be larger in size than ε₂ in both, and no such range is 0.05 eV wide. Within that stretch it comes nearest at 1.32 eV, where ε is −6.9 + 56i at 45° from b and 8.5 + 56i along a.", "These are the figures of the magnetic order that is given, and can change much with that order. The plasma energy and colour can be far off if the moments are false. Correlation, which makes the electrons of a narrow f band heavier, is left out, so the real plasma energies are probably lower. Its magnetic order, with its orbitals, has less symmetry than the structure, and so adds to any difference between polarisations. Domains, or warmth, would average that part out. r²SCAN misplaces the f levels of Pu, so the transitions from or to them are unreliable.", "The order of its spins splits polarisations that the structure makes alike, so its contrast between polarisations and any hyperbolic range may owe something to that order, and aren't given as values.", "The remaining notes are on the crystal's structure and ground state.", "Learned potentials relaxed some other structures of this formula and put them higher, and DFT didn't calculate them, so one may still be lower.", "In its magnetic order, a distortion strains the crystal by up to 1.4%, which is averaged out in the structure that is given."]}, "run_times": {"this_property": ["r²SCAN single point with independent-particle optics (8 atoms, 1,728 k-points, 69 empty bands, spin-polarised): 19 min on 16 vCPUs (AMD EPYC)."]}}